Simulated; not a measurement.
{"formula": "Mg6Pd2Zn", "space_group": "P-3m1", "property": "Bader charges", "method": {"name": "r²SCAN, with Bader's analysis of the density", "program": "our DFT code", "known_error": "In our tests on over 100 crystals, our DFT code's and VASP's mean charges of an element differed by 0.01 e in the median, and by about 0.3 e at most, in perchlorates, where our DFT code's match a calculation with all the electrons."}, "notes": ["Sites are numbered by element in the order of the structure's list, and are given only where an element's atoms differ by 0.05 e or more.", "A Bader charge is not an oxidation state: in a salt it's usually smaller, and in an alloy it also counts how the atoms share the space.", "Our own script averages the atoms' charges, and gives any maximum of the density on a bond between two like atoms of a non-metal or metalloid to those atoms.", "Electrons between the atoms, as in an electride, count as an atom's unless the density has a maximum there."], "values": {"mean_charges_e": {"Mg": 1.45, "Pd": -3.58, "Zn": -1.55}, "charges_of_unlike_sites_e": {"Mg1": 1.44, "Mg2": 1.54, "Mg3": 1.38}, "mean_basin_volumes_Å3": {"Mg": 7.1, "Pd": 44.7, "Zn": 27.9}}, "structure": {"cell": {"a": 4.616, "c": 8.667}, "sites": [["Mg", "2c", 0, 0, 0.3049], ["Mg", "2d", "1/3", "2/3", 0.095], ["Mg", "2d", "1/3", "2/3", 0.4386], ["Pd", "2d", "1/3", "2/3", 0.7565], ["Zn", "1a", 0, 0, 0]], "relaxed_in": "r²SCAN", "starting_structure": "a calculated one from the Alexandria database"}, "ground_state": {"method": "r²SCAN", "program": "our DFT code", "energy_above_hull_meV_per_atom": 52, "magnetic_order": "none"}, "run_times": {"this_property": ["Our DFT code, r²SCAN single point with Bader charges (9 atoms, 726 k-points): 22 s on 4 vCPUs (AMD EPYC)."]}}